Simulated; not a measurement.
{"formula": "La4YAg", "space_group": "P4/mmm", "property": "plasma frequency and Fermi velocity", "method": {"name": "r²SCAN", "program": "The DFT code and BoltzTraP2 26.3.1", "known_error": "In our tests on 28 metals, its plasma frequencies missed the measured ones by 13% in the median and were mostly too high, most of all in the magnets Fe and FeSn, at 1.7 and 2.6 times the measured."}, "notes": ["BoltzTraP2 interpolated the bands from 266 irreducible k-points. The sums over the Fermi surface are at 300 K, without spin–orbit coupling. The plasma frequency is Drude's, unscreened. All electrons are taken to have one mean free path λ, which isn't calculated. Correlations that make electrons heavier are left out.", "These are the figures of the magnetic order that is given, and can change much with that order.", "The remaining notes are on the crystal's structure and ground state.", "r²SCAN can give a metal moments that are too large, or that the real one lacks, and can choose the wrong order."], "values": {"plasma_frequency_eV": 3.16, "rms_fermi_velocity_1e5_m_per_s": 3.65, "resistivity_times_mean_free_path_1e-16_ohm_m2": 19.1, "lowest_plasma_frequency_eV": 1.9, "highest_plasma_frequency_eV": 3.63, "resistivity_times_mean_free_path_along_best_axis_1e-16_ohm_m2": 14.6, "resistivity_times_mean_free_path_along_worst_axis_1e-16_ohm_m2": 48.0, "spin_polarisation_of_current_percent": -30}, "structure": {"cell": {"a": 3.795, "c": 14.283}, "sites": [["La", "2g", 0, 0, 0.3658], ["La", "2h", 0.5, 0.5, 0.1811], ["Y", "1a", 0, 0, 0], ["Ag", "1d", 0.5, 0.5, 0.5]], "relaxed_in": "r²SCAN", "starting_structure": "a calculated one from the Alexandria database"}, "ground_state": {"method": "r²SCAN", "program": "dft", "energy_above_hull_meV_per_atom": 27, "magnetic_order": "ferrimagnetic"}, "notes_on_the_results": {"notes": ["The plasma frequency is 3.63 eV in the ab plane and 1.90 along c, with a root mean square of 3.16.", "The resistivity times λ is 14.6 × 10⁻¹⁶ Ω m² in the ab plane and 48.0 along c, with a harmonic mean of 19.1.", "The mean plasma frequency is 1.87 eV for the majority spin and 2.55 eV for the minority spin, which add in squares. In these sums the two spins have 0.41 and 0.57 states per eV and atom, with root-mean-square velocities of 3.34 and 3.86 × 10⁵ m/s. With one relaxation time, the current's spin polarisation is 30%, in favour of the minority spin."]}, "run_times": {"this_property": ["r²SCAN single point with band energies, 5 runs (6 atoms, 486 k-points, spin-polarised): from 18 s (bands at 56 k-points) to 43 s (bands at 320 k-points) on 16 vCPUs (AMD EPYC), summing to 2.5 min.", "BoltzTraP2, band interpolation and Boltzmann transport, 3 runs (6 atoms, 13 bands): from 4 s (56 irreducible k-points) to 5 s (266 irreducible k-points) on 4 vCPUs (AMD EPYC), summing to 13 s.", "Together these used 41 vCPU-minutes."]}}